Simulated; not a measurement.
{"formula": "MoPt2Ge3", "space_group": "Pmc2_1", "property": "orbital make-up of the electronic states", "method": {"name": "r²SCAN, with Löwdin's projections of the states", "program": "our DFT code", "known_error": "In our tests on 61 crystals, our DFT code and VASP agreed within 0.05 eV on a centre and 1 point on a share nine times in ten, but another choice of orbitals often changes a share by 10 to 60% of itself, and typically moves a centre by 0.1 eV, or by 0.3 for an early metal's d and 0.7 for a metal's p."}, "notes": ["Our DFT code projects the states on free atoms' orbitals, made orthogonal by Löwdin's method, and our own script averages over energy, so counts and shares are approximate.", "A shell's centre is the mean energy of the middle 80% of its filled states, over all its element's atoms, and its marks are the means around their 10% and 90% points. Its count includes its share of the bonds, so a formally empty shell has one too.", "Energies are from the Fermi level, and states are counted down to −12 eV, or −17 for Mo 4d, Ge 4s and Ge 4p. A shell may have gaps between its marks, so its centre is a mean and needn't be a level. Weight in a distant band can pull a mark far out, and the centre too.", "Densities of states are of both spins, and are converged to about 5%, except beside narrow peaks and in dips. Those at the Fermi level are averaged over about 0.1 eV, so beside a steep edge they take in its tail.", "The rest of the states lies in shells that aren't named, such as most elements' outer s, or in no orbital, as between the atoms. Most metals' empty p shells aren't projected on, so their neighbours' counts and shares take in part of that weight.", "These states are calculated without spin–orbit coupling, which would split Pt 5d."], "structure": {"cell": {"a": 3.615, "b": 9.397, "c": 5.628}, "sites": [["Mo", "2a", 0, 0.1048, 0], ["Pt", "2a", 0, 0.2104, 0.4963], ["Pt", "2b", 0.5, 0.4651, 0.5008], ["Ge", "2a", 0, 0.3787, 0.8317], ["Ge", "2b", 0.5, 0.0632, 0.6765], ["Ge", "2b", 0.5, 0.2761, 0.1872]], "relaxed_in": "r²SCAN", "starting_structure": "a calculated one from the Alexandria database"}, "values": {"filled_shells": {"Mo 4d": {"electrons_per_atom": 5.5, "centre_eV": -2.77, "lower_mark_eV": -6.7, "upper_mark_eV": -0.9}, "Pt 5d": {"electrons_per_atom": 8.9, "centre_eV": -4.2, "lower_mark_eV": -6.5, "upper_mark_eV": -2.0}, "Ge 4s": {"electrons_per_atom": 1.4, "centre_eV": -9.49, "lower_mark_eV": -11.7, "upper_mark_eV": -3.7}, "Ge 4p": {"electrons_per_atom": 2.7, "centre_eV": -4.35, "lower_mark_eV": -8.2, "upper_mark_eV": -1.3}}, "states_at_the_fermi_level_per_eV_per_atom": 0.21, "mean_states_per_eV_per_atom_in_ranges_from_the_fermi_level": {"−1.5 to 0 eV": 0.39, "−0.3 to 0 eV": 0.21, "0 to 0.3 eV": 0.26, "0 to 1.5 eV": 0.4}, "shares_at_the_fermi_level_percent": {"Mo 4d": 40, "Ge 4p": 26, "Pt 5d": 22, "Ge 4s": 7, "the rest": 5}, "states_at_the_fermi_level_per_eV_per_atom_of_its_element": {"Mo 4d": 0.51, "Pt 5d": 0.14, "Ge 4s": 0.03, "Ge 4p": 0.11}}, "ground_state": {"method": "r²SCAN", "program": "our DFT code", "energy_above_hull_meV_per_atom": 0, "magnetic_order": "none"}, "notes_on_the_results": {"notes": ["Within 1.5 eV of the Fermi level the density of states, per eV and atom and averaged over about 0.1 eV, is highest (0.74) at the lower end of that range. Within 1.5 eV of the Fermi level it is lowest (0.21) at −0.15 eV."]}, "run_times": {"this_property": ["Our DFT code, r²SCAN single point with density of states (12 atoms, 280 k-points, 1,512-point k-mesh for the density of states): 63 s on 16 vCPUs (AMD EPYC)."]}}